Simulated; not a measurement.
{"formula": "Ta14AuS2", "space_group": "R-3", "property": "vacancy", "of": {"defect": "Au vacancy", "ends_as": "Ta on Au's site beside a vacancy of Ta", "charge": 0}, "method": {"name": "r²SCAN supercell, relaxed in a fixed cell", "program": "dft", "known_error": "In 25 pure metals the vacancy's energy was 0.3 eV from the measured one on average and up to 1.1 eV off; no alloy or metallic compound was checked, and of magnetic compounds only two oxides, whose O vacancies were 0.3 and 0.9 eV too high."}, "notes": ["It is in a supercell of 68 atoms that repeats every 10.6 Å.", "In the compound the chemical potential of Au is at most its element's, and wherever it is lower, the vacancy costs less by as much.", "The values leave out spin–orbit coupling."], "values": {"formation_energy_with_its_atom_put_in_its_element_eV": 3.86, "the_same_with_no_atom_moved_eV": 4.63, "element_as": "fcc Au (space group Fm-3m)", "change_of_net_moment_muB": 0.0}, "structure": {"cell": {"a": 7.437, "c": 18.39}, "sites": [["Ta", "6c", 0, 0, 0.4198], ["Ta", "18f", 0.0057, 0.2598, 0.7046], ["Ta", "18f", 0.0337, 0.7639, 0.1249], ["Au", "3a", 0, 0, 0], ["S", "6c", 0, 0, 0.2111]], "relaxed_in": "r²SCAN", "starting_structure": "a calculated one from the Materials Cloud three-dimensional crystals database, as copied in the data set Massive Atomic Diversity"}, "ground_state": {"method": "r²SCAN", "program": "dft", "energy_above_hull_meV_per_atom": 3, "magnetic_order": "none"}, "notes_on_the_results": {"notes": ["Relaxing moves the nearest atoms: 12 Ta by between 2.69 Å inwards and 0.06 Å outwards. One Ta atom moves into the empty site and leaves its own, so the defect is an antisite beside a vacancy of Ta. The distances that shorten by 0.4 Å or more, to under 3.6 Å, are 2 Ta–Ta from 4.81 to 2.90 Å, 1 Ta–Ta from 5.73 to 2.98 Å, 2 Ta–Ta from 4.96 to 2.98 Å and 1 Ta–Ta from 5.11 to 3.00 Å.", "A learned potential (PET-OMat) gave DFT its first guess. It also pushed the atoms around this vacancy to look for other minima, and the lowest that it reached in that way led DFT to the form that counts. Such a search can miss a still lower one. Also relaxed: the same site from its first guess, 0.54 eV higher (its largest move is Ta's 0.10 Å). That comparison is only on the relaxation's coarser k-points."]}, "run_times": {"this_property": ["The learned potential PET-OMat, relaxations of a supercell with a vacancy (67 atoms, 1 defect position): 47 s on 16 vCPUs (AMD EPYC).", "r²SCAN relaxation in a fixed cell, 3 runs (3×3×3 k-mesh): from 36 s (67 atoms, 5 steps) to 2.9 min (67 atoms, 6 steps) on 16 vCPUs (AMD EPYC), summing to 5.9 min.", "r²SCAN single point, 7 runs: from 18 s (17 atoms, 8×8×8 k-mesh) to 7.1 min (67 atoms, 3×3×3 k-mesh, spin-polarised) on 16 vCPUs, summing to 18 min.", "r²SCAN single point (17 atoms, 108 k-points): 20 s on 4 vCPUs (AMD EPYC).", "Together these used 6.7 vCPU-hours.", "Its runs, timed or not, include those on the perfect crystal, but not any shared ones behind its element's energy."]}}